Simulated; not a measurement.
{"formula": "BaO2", "space_group": "I4/mmm", "property": "relaxed structure and formation energy", "method": {"name": "r²SCAN", "program": "dft", "known_error": "On oxides and halides in our tests, it missed measured formation enthalpies by 0.07 eV per atom and volumes by 1% on average. Its competing phases and elements may have used one too. Put on one zero, their energies agreed within 0.13 meV per atom in nine of ten, but about one magnetic run in fifty ended in another state."}, "notes": ["A learned potential took the relaxation's first steps, and DFT finished it. No distortion of lower symmetry was looked for, except any that an order of spins or orbitals brings, so the crystal may be unstable against one.", "The hull is built from a list of measured and predicted phases of these elements, in the same method. Most of those were relaxed by a learned potential and then loosely by DFT, which in a few left the potential's cell as it was.", "The formation energy is relative to bcc Ba and O₂ molecules.", "The gap in r²SCAN is typically 20 to 30% too narrow, by our tests."], "structure": {"cell": {"a": 3.81, "c": 6.858}, "sites": [["Ba", "2a", 0, 0, 0], ["O", "4e", 0, 0, 0.3921]], "relaxed_in": "r²SCAN", "before_relaxation": {"source": "a measured one from the Crystallography Open Database", "space_group": "I4/mmm", "cell": {"a": 3.811, "c": 6.822}, "sites": [["Ba", "2a", 0, 0, 0], ["O", "4e", 0, 0, 0.391]]}}, "values": {"formation_energy_eV_per_atom": -2.087, "energy_above_hull_meV_per_atom": 0, "cohesive_energy_eV_per_atom": 4.66, "band_gap_eV": 2.69, "gap_is_direct": true, "least_direct_gap_eV": 2.69, "density_g_per_cm3": 5.65, "volume_Å3_per_atom": 16.59, "magnetic_order": "none", "dimensions_of_bonding": 3, "is_polar": false, "nearest_neighbours_Å": {"O–O": 1.48, "Ba–O": 2.69}, "neighbours": {"Ba": "10 O (2 at 2.69 and 8 at 2.79 Å)", "O": "1 O at 1.48 Å and 5 Ba (1 at 2.69 and 4 at 2.79 Å)"}, "shortest_distances_of_other_pairs_Å": {"Ba–Ba": 3.81}, "lowest_mixture_of_other_formulas": [{"formula": "Ba(O2)2", "space_group": "P2_1/c", "share_of_atoms": 0.556, "formation_energy_eV_per_atom": -1.176, "structure_is_from": "the Materials Project"}, {"formula": "BaO", "space_group": "Fm-3m", "share_of_atoms": 0.444, "formation_energy_eV_per_atom": -2.759, "structure_is_from": "the Materials Project"}], "energy_above_that_mixture_meV_per_atom": -208}, "measured": ["Measured at an unlisted temperature: a = 3.811 Å and c = 6.822 Å (Wong-Ng and Roth, Physica C Superconductivity, 1994; COD 9013413). The relaxed volume is 0.5% larger. In the measured cell, the relaxed fractional coordinates put every atom within 0.01 Å of its measured place.", "The measured enthalpy of formation is −2.191 eV per atom, at room temperature, taken here to be of the form with space group I4/mmm (quoted by Friedrich et al., arXiv:1811.08952, 2018).", "The measured highest Raman-active phonon that isn't an LO mode is 843 cm⁻¹, by Raman scattering (de Waal et al., Journal of Raman Spectroscopy, 1998).", "A measured enthalpy of formation is usually for about 298 K, and from the elements in their standard states. It includes zero-point motion and the heat that the compound and its elements take up from 0 K, which a calculated formation energy leaves out.", "Measured: density 5.43 g/cm³ (tetragonal).", "Measured: formation enthalpy -629.7 kJ/mol (298 K).", "Measured: formation enthalpy -634.3 kJ/mol (single crystal, 298 K).", "Measured: formation enthalpy -630 kJ/mol (tetragonal, 298 K).", "Measured: volume 16.52 Å³/atom (diffraction)."], "notes_on_the_results": {"notes": ["Through its 10 O, Ba shares faces with 4 Ba, and edges with 12 Ba.", "Learned potentials relaxed some other structures of this formula and put them higher, and DFT didn't calculate them, so one may still be lower. The nearest are in space groups Pnma, P2_1/c and Cmmm, and are estimated to lie about 40, 70 and 135 meV per atom higher.", "The relaxed crystal is itself among the listed phases, one from the Materials Project, and the Materials Project or the COD lists a sample in its space group.", "No moments survive from a start with parallel spins.", "The band gap is direct, at the zone-boundary point k = (0, 0, 1). Here k is in the reciprocal axes of the conventional cell."]}, "run_times": {"relaxation_and_ground_state": ["The learned potential PET-MAD, first guess at the structure, which DFT may not use (3 atoms): 10 s on 4 vCPUs (AMD EPYC).", "r²SCAN single point, 2 runs (3 atoms): 3 s (800 k-points) and 5 s (200 k-points, spin-polarised) on 4 vCPUs.", "r²SCAN relaxation (3 atoms, 200 k-points, 5 steps): 4 s on 4 vCPUs (AMD EPYC).", "r²SCAN single point with band energies, 2 runs (3 atoms, 200 k-points): 6 s (bands at 3 k-points) and 8 s (bands at 105 k-points) on 4 vCPUs (Intel Xeon).", "Together these used 2.4 vCPU-minutes."]}}